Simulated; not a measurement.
{"formula": "Rb7O2Cl3", "space_group": "I4/mmm", "property": "orbital make-up of the electronic states", "method": {"name": "r²SCAN+rVV10, with Löwdin's projections of the states", "program": "our DFT code", "known_error": "In our tests on 61 crystals, our DFT code and VASP agreed within 0.05 eV on a centre and 1 point on a share nine times in ten, but another choice of orbitals often changes a share by 10 to 60% of itself, and typically moves a centre by 0.1 eV, or by 0.3 for an early metal's d and 0.7 for a metal's p."}, "notes": ["Our DFT code projects the states on free atoms' orbitals, made orthogonal by Löwdin's method, and our own script averages over energy, so counts and shares are approximate.", "A shell's centre is the mean energy of the middle 80% of its filled states, over all its element's atoms, and its marks are the means around their 10% and 90% points. Its count includes its share of the bonds, so a formally empty shell has one too.", "What a shell has below the lowest energy that is counted, as in the 2s bands of N, O and F, is left out, so its count can be short.", "Energies are from the valence-band top, and states are counted down to −12 eV, or −17 for Rb 4p. A shell may have gaps between its marks, so its centre is a mean and needn't be a level. Weight in a distant band can pull a mark far out, and the centre too.", "The shares of the highest filled and the lowest empty state are means over any states that are degenerate with them. Those within 0.3 eV can differ, since a flatter band nearby can outweigh that state.", "These states are calculated without spin–orbit coupling, which would split Rb 4p."], "caution": "Some of these results are doubtful; see the notes after them.", "structure": {"cell": {"a": 5.353, "c": 26.99}, "sites": [["Rb", "2a", 0, 0, 0], ["Rb", "4e", 0, 0, 0.1972], ["Rb", "8g", 0, 0.5, 0.0962], ["O", "4e", 0, 0, 0.1011], ["Cl", "2b", 0, 0, 0.5], ["Cl", "4e", 0, 0, 0.3204]], "relaxed_in": "r²SCAN+rVV10", "starting_structure": "a calculated one from the Alexandria database"}, "values": {"filled_shells": {"Rb 4p": {"electrons_per_atom": 6.0, "centre_eV": -11.87, "lower_mark_eV": -12.5, "upper_mark_eV": -11.1}, "O 2p": {"electrons_per_atom": 5.4, "centre_eV": -0.64, "lower_mark_eV": -1.1, "upper_mark_eV": -0.2}, "Cl 3p": {"electrons_per_atom": 5.8, "centre_eV": -4.46, "lower_mark_eV": -4.7, "upper_mark_eV": -4.3}}, "shares_within_0.3_eV_of_the_valence_band_top_percent": {"O 2p": 92, "the rest": 8}, "shares_within_0.3_eV_of_the_conduction_band_bottom_percent": {"O 2p": 2, "Cl 3p": 2, "the rest": 96}, "shares_of_the_highest_filled_state_percent": {"O 2p": 93, "the rest": 7}, "shares_of_the_lowest_empty_state_percent": {"the rest": 99}}, "ground_state": {"method": "r²SCAN+rVV10", "program": "our DFT code", "energy_above_hull_meV_per_atom": 51, "magnetic_order": "none"}, "notes_on_the_results": {"notes": ["The highest energy at which Rb 4p holds most of the states is −10.93 eV, and the next band begins 6.15 eV above that.", "The rest of the states lies in shells that aren't named, such as most elements' outer s, or in no orbital, as between the atoms. At the conduction-band bottom it is so large that the named shells are a poor description. Most metals' empty p shells aren't projected on, so their neighbours' counts and shares take in part of that weight.", "The remaining notes are on the crystal's structure and ground state.", "At its size, the gap in r²SCAN+rVV10 is typically 20 to 40% too narrow, by our tests, and can be under half the real one."]}, "run_times": {"this_property": ["Our DFT code, r²SCAN+rVV10 single point with density of states (12 atoms, 6×6×6 k-mesh, 11×11×11 k-mesh for the density of states): 36 s on 16 vCPUs (Intel Xeon)."]}}